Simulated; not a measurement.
{"formula": "BiCo2O6", "space_group": "P-31m", "property": "relaxed structure and formation energy", "method": {"name": "r²SCAN+U (U = 2.3 eV on Co)", "program": "dft", "known_error": "On oxides and halides with a U in our tests, it missed measured formation enthalpies by 0.03 eV per atom and volumes by 1% on average. Its competing phases and elements may have used any of our builds. Put on one zero, their energies agreed within 0.13 meV per atom in nine of ten, but about one magnetic run in fifty ended in another state."}, "notes": ["A learned potential took the relaxation's first steps, and DFT finished it. No distortion of lower symmetry was looked for, except any that an order of spins or orbitals brings, so the crystal may be unstable against one.", "The values with spin–orbit coupling rest on a further run, with no atom moved and the spins started along c. All the others leave it out. In our tests on four compounds of Pb, formation energies lay 0.12 eV per atom below measured enthalpies on average without the coupling, and 0.03 below with it.", "The hull is built from a list of measured and predicted phases of these elements, in the same method. Most of those were relaxed by a learned potential and then loosely by DFT, which in a few left the potential's cell as it was.", "The energies of the metals with a U, and of O₂, F₂ and Cl₂, each have a shift that is fitted to measured formation enthalpies.", "The states at the Fermi level are averaged over about 0.1 eV.", "The formation energy is relative to rhombohedral Bi, Co's fitted energy and O₂'s fitted energy.", "Our list of phases has no other structure of this formula, so none was compared.", "r²SCAN+U can choose the wrong magnetic order, or give one to a crystal that really has none."], "caution": "Some of these results are doubtful; see the notes after them.", "structure": {"cell": {"a": 4.877, "c": 4.458}, "sites": [["Bi", "1a", 0, 0, 0], ["Co", "2d", "1/3", "2/3", 0.5], ["O", "6k", 0.3667, 0, 0.2695]], "relaxed_in": "r²SCAN+U (U = 2.3 eV on Co)", "before_relaxation": {"source": "a calculated one from the Alexandria database", "space_group": "P-31m", "cell": {"a": 4.93, "c": 4.645}, "sites": [["Bi", "1a", 0, 0, 0], ["Co", "2d", "1/3", "2/3", 0.5], ["O", "6k", 0.3761, 0, 0.2769]]}}, "values": {"formation_energy_eV_per_atom": -0.979, "energy_above_hull_meV_per_atom": 99, "band_gap_eV": 0.0, "states_at_fermi_level_per_eV_per_atom": 0.58, "unenhanced_sommerfeld_coefficient_mJ_per_K2_per_mol_of_atoms": 1.37, "density_g_per_cm3": 7.65, "volume_Å3_per_atom": 10.2, "magnetic_order": "ferromagnetic", "kind_of_order_is_decided_in_this_method": true, "net_moment_μB_per_formula_unit": 1.0, "formation_energy_with_spin_orbit_eV_per_atom": -0.927, "band_gap_with_spin_orbit_eV": 0.0, "states_at_fermi_level_with_spin_orbit_per_eV_per_atom": 0.57, "dimensions_of_bonding": 3, "is_polar": false, "nearest_neighbours_Å": {"Co–O": 1.86, "Bi–O": 2.15}, "neighbours": {"Bi": "6 O at 2.15 Å [BiO₆ octahedron]", "Co": "6 O at 1.86 Å [CoO₆ octahedron, angles 82 to 94°]", "O": "2 Co at 1.86 Å (98° apart) and 1 Bi at 2.15 Å"}, "shortest_distances_of_other_pairs_Å": {"Co–Co": 2.82, "Bi–Co": 3.59}, "lowest_mixture_of_other_formulas": [{"formula": "Co3O4", "space_group": "Fd-3m", "share_of_atoms": 0.518, "formation_energy_eV_per_atom": -1.309, "structure_is_from": "the Materials Project"}, {"formula": "BiO2", "space_group": "C2/c", "share_of_atoms": 0.333, "formation_energy_eV_per_atom": -1.199, "structure_is_from": "the Materials Project"}, {"formula": "O2", "share_of_atoms": 0.148}], "energy_above_that_mixture_meV_per_atom": 99}, "notes_on_the_results": {"notes": ["Through its 6 O, Bi shares corners with 12 Co. Through its 6 O, Co shares edges with 3 Co, and corners with 6 Bi.", "The relaxed crystal is itself among the listed phases, one from Alexandria.", "The Co ions lie on a symmetry axis and, by a rough count from the net moment, may have their d level partly filled. Uniform strains that split it led to no clearly lower state, but no run started from a Jahn–Teller distortion that alternates from ion to ion. So r²SCAN+U could have missed a gap that needs such a distortion, or an order of the orbitals or charges.", "Occupations of the d shells' natural orbitals, out of 1 for each spin, with U = 2.3 eV on Co: Co, majority 0.99, 0.98 × 2, 0.37 × 2 and minority 0.93 × 2, 0.88, 0.38 × 2.", "The crystal comes out as a metal with its U, which suits insulators: a U favours moments, and an order of charges or orbitals that would open a gap can be missed."]}, "run_times": {"relaxation_and_ground_state": ["The learned potential PET-OMat, first guess at the structure, which DFT may not use (9 atoms): 11 s on 4 vCPUs (Intel Xeon).", "r²SCAN+U single point, 32 runs: from 4 s (9 atoms, 5×5×5 k-mesh, spin-polarised) to 1.8 min (9 atoms, 1,100 k-points, spin-polarised) on 4 vCPUs, summing to 10 min.", "r²SCAN+U single point, 8 runs (spin-polarised): from 7 s (18 atoms, 126 k-points, light settings) to 49 s (18 atoms, 792 k-points) on 16 vCPUs, summing to 2.3 min.", "r²SCAN+U search for the lowest filling of the orbitals, 2 runs (9 atoms, 36 k-points, spin-polarised, light settings): 50 s to 2.9 min each on 4 vCPUs.", "r²SCAN+U relaxation, 4 runs (spin-polarised): from 23 s (9 atoms, 8×8×8 k-mesh, 7 steps) to 2.1 min (18 atoms, 256 k-points, 7 steps) on 4 vCPUs, summing to 4.1 min.", "r²SCAN+U relaxation, 5 runs (spin-polarised): from 26 s (9 atoms, 8×8×8 k-mesh, 6 steps) to 94 s (36 atoms, 396 k-points, 2 steps) on 16 vCPUs, summing to 4.9 min.", "r²SCAN+U relaxation, 2 runs (spin-polarised): 5 s (9 atoms, 1,100 k-points, 6 steps) and 5 s (18 atoms, 256 k-points, 7 steps) on one H100 GPU.", "r²SCAN+U single point with band energies (9 atoms, 1,584 k-points, bands at 280 k-points, spin-polarised): 12 s on 16 vCPUs (AMD EPYC).", "r²SCAN+U single point with band energies, 2 runs (9 atoms, 1,584 k-points, bands at 19 k-points, spin-polarised): 20 to 23 s each on 4 vCPUs.", "r²SCAN+U single point with density of states (9 atoms, 252 k-points, 2,016-point k-mesh for the density of states, spin-polarised): 13 s on 4 vCPUs (Intel Xeon 6975P-C).", "r²SCAN+U+SOC single point with density of states (9 atoms, 252 k-points, 2,016-point k-mesh for the density of states): 51 s on 16 vCPUs (AMD EPYC).", "Together these used 3.5 vCPU-hours and 10 s of an H100."]}}